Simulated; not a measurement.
{"title": "Electromigration: the electrons' wind on dissolved Pt as it jumps into a vacancy of Ir", "method": "Plane-wave PAW DFT, at 570 eV with a Fermi–Dirac smearing of 0.1 eV and no spin–orbit coupling, in a cell of 64 sites at the cold lattice. r²SCAN relaxed this named jump's ends, from shaken starts, and its path, by a nudged elastic band of five images, and searched its start and top for lower electronic states. Other routes through the crystal weren't searched here. On a spline through that band, and with no further relaxation, 9 images (half of them by symmetry) gave self-consistent Hamiltonians on 5×5×5 k-points, which the program projected on s, p and d orbitals on 2×2×2. The highest energy is that of a parabola through the top three. The wind is from our own script, and not from that program. It sets each Hamiltonian into the infinite crystal, solves for the scattered waves at the Fermi level (broadened by 0.06 eV) to all orders, fills them as a current would with one relaxation time for all, and sums their work on the atom and its yielding neighbours. Between images it interpolates the Hamiltonians by a cubic, and takes more points of that wherever the force peaks. PBEsol, RPBE and LAK take the same path, scaled to each one's own volume of the crystal, and start from the same spin state. This is a jump in the bulk, whereas atoms in a thin line mostly move along its boundaries and faces. LAK's energies aren't given.", "our tests": "From cells of 64 sites to ones of 108 or 125, r²SCAN's K changed by 1 to 11% for the own atoms of Al, Cu and Mo, by 9 µΩ·cm (over half of a value near zero) for Rh's, and by 40% for Ni in NiAl. From about 100 sites to twice as many, it changed by 7% for that jump and by 4% for one of Al in CuAl2. Twice as many images changed it by 2% or less for Mn in Cu and Nb in Al3Nb, by 3 and 12 µΩ·cm (17% and nearly all, of values near zero) for Ir in IrAl and Rh in RhSi, and by 6 to 48% for Co in Cu, Rh, Ir, W and Co2Si, whose electronic state seems to switch on the way. A band of 11 images changed it by at most 5% in five crooked jumps, and twice the broadening raised Mo's by 11%. On unrelaxed jumps in PBEsol, a rough second route through the program's own linear response gave the force at the top within about 15% in Cu and Al and 35% in Mo. The single relaxation time is untested, and matters most where electrons and holes nearly cancel.", "lab check": "This method missed its lab check. Against 14 firmly measured effective charges times resistivities, nearly all in noble or simple metals, the main method had the wrong sign in 1 (sodium, whose cold cell distorted), and erred by a factor of 1.7 on average, with a wrong sign counted as tenfold. Against 14 less certain ones it had the wrong sign in 4, and the factor was 3.3. In transition metals its sign was wrong in 3 of 4. Most measurements include the direct force, and laboratories differ severalfold. We found none for Ru, Mo, Rh, Ir, W or a compound.", "host": {"formula": "Ir", "structure": "fcc", "space group": "Fm-3m (225)", "a, b and c in r²SCAN, Å": [3.846, 3.846, 3.846]}, "jump": {"sites": "from the Ir site to another", "length, Å": 2.72, "in units of a, b and c": [0.0, 0.5, 0.5]}, "result": {"about": "K is the current's work over the whole jump, divided by the jump's length, the charge e and the current density. It's negative where the atom is pushed along the electrons' flow, towards the anode, and K over the metal's resistivity is the wind's part of this jump's effective charge Z*. The field's direct force isn't in it. An element's measured Z* combines all the jumps that carry it through the crystal, and a solute's also has the flow of vacancies around it.", "the wind's coefficient K, in µΩ·cm, for a current along the jump": {"r²SCAN": -2, "PBEsol": -1, "RPBE": -1, "LAK": 0}, "K with the Fermi level 0.05 eV lower and higher, in r²SCAN": [-4, -1], "direction": "The direction is uncertain, as a value lies within 20 µΩ·cm of zero or changes sign with the Fermi level. K's real sign may be the opposite, since this method often had the wrong sign against the few, uncertain measurements in transition metals.", "the size of its mean force at 10 MA/cm², in r²SCAN, eV/µm": 0.002, "the highest energy over the start, with no current, eV": {"r²SCAN": 1.95, "PBEsol": 2.08, "RPBE": 1.8}, "rates": {"about": "The common logarithm of (kT/h) exp(−E/kT), per second, for this jump once the vacancy is there, with the highest energy as E. The prefactor is assumed, so it may be a power of ten or two off. In our tests, larger cells changed such barriers by up to 7%, or by up to about 2.5 powers of ten at 105 °C.", "105 °C": {"r²SCAN": -13.1, "PBEsol": -14.8, "RPBE": -11.1}, "400 °C": {"r²SCAN": -1.5, "PBEsol": -2.4, "RPBE": -0.3}}}, "along the path, in r²SCAN": {"the atom's progress along the jump at each image, Å": [0.08, 0.37, 0.68, 1.02, 1.36, 1.7, 2.04, 2.35, 2.64], "energy at each image, eV": [0.0, 0.29, 1.04, 1.76, 1.95, 1.76, 1.04, 0.29, 0.0], "K in each stretch between images, µΩ·cm": [-99, 9, 71, -3, -3, 71, 9, -99], "its nearest atoms in r²SCAN, Å": {"at the start": ["4 Ir at 2.71", "2 Ir at 2.73", "4 Ir at 2.76", "1 Ir at 2.83"], "at the top": ["4 Ir at 2.53", "4 Ir at 2.96"]}, "the whole defect's resistivity, µΩ·cm per at.%": {"by our script, with Ziman's formula, along the jump": {"at the middle image": 7.3}}}, "series": ["The electrons' wind on dissolved Pt in conductors for wiring", "The electrons' wind on atoms that jump 2.72 Å into a vacancy of Ir"], "structures, in r²SCAN": {"crystal": {"primitive vectors, Å": [[0.0, 1.9228, 1.9228], [1.9228, 0.0, 1.9228], [1.9228, 1.9228, 0.0]], "atoms, Å": ["Ir 0 0 0"], "supercell, in primitive vectors": [[4, 0, 0], [0, 4, 0], [0, 0, 4]]}, "the jump's two sites, Å": [[0.0, 0.0, 0.0], [0.0, 1.9228, 1.9228]], "the atom and its nearest at the start, from its first site": ["Pt 0 0.054 0.054", "Ir -1.939 0.004 1.944", "Ir 1.939 1.944 0.004", "Ir 1.939 0.004 1.944", "Ir -1.939 1.944 0.004", "Ir 0 -1.914 1.942", "Ir 0 1.941 -1.914", "Ir -1.928 -1.926 0.001", "Ir -1.927 0.001 -1.926", "Ir 1.928 -1.926 0.001", "Ir 1.928 0.001 -1.926", "Ir 0 -1.944 -1.943", "Ir 0 0.01 3.832", "Ir 0 3.832 0.01", "Ir -3.835 0 0", "Ir 3.835 0 0", "Ir 0 -3.836 0", "Ir 0 -0.001 -3.836"], "the atom and its nearest at the top, from its first site": ["Pt 0 0.962 0.962", "Ir 2.088 1.968 -0.046", "Ir 2.089 -0.046 1.969", "Ir -2.088 -0.046 1.968", "Ir -2.089 1.968 -0.046", "Ir 0 -1.843 1.898", "Ir 0 3.765 0.025", "Ir 0 1.899 -1.846", "Ir 0 0.023 3.769", "Ir -1.911 -1.895 -0.002", "Ir -1.912 -0.002 -1.895", "Ir 1.911 3.818 1.925", "Ir 1.912 1.925 3.818", "Ir -1.912 1.924 3.818", "Ir -1.911 3.818 1.924", "Ir 1.912 -0.002 -1.895", "Ir 1.911 -1.895 -0.001", "Ir 0 3.81 3.81", "Ir 0 -1.888 -1.888"]}, "run_times": ["r²SCAN relaxation of the perfect crystal (1 atoms): 4 s on 8 vCPUs (AMD EPYC).", "r²SCAN relaxations and nudged elastic band in the DFT code (63 atoms): 2,832 s on 16 vCPUs (AMD EPYC).", "r²SCAN single points along a jump, with their models in local orbitals, in the DFT code (63 atoms): 1,992 s on 16 vCPUs (Intel Xeon).", "PBEsol stresses of the perfect crystal, for its volume, in the DFT code (1 atoms): 7 s on 8 vCPUs (AMD EPYC).", "PBEsol single points along a jump, with their models in local orbitals, in the DFT code (63 atoms): 1,588 s on 16 vCPUs (Intel Xeon).", "RPBE stresses of the perfect crystal, for its volume, in the DFT code (1 atoms): 7 s on 8 vCPUs (AMD EPYC).", "RPBE single points along a jump, with their models in local orbitals, in the DFT code (63 atoms): 920 s on 16 vCPUs (Intel Xeon Platinum 8559C).", "LAK stresses of the perfect crystal, for its volume, in the DFT code (1 atoms): 8 s on 8 vCPUs (AMD EPYC).", "LAK single points along a jump, with their models in local orbitals, in the DFT code (63 atoms): 1,114 s on 16 vCPUs (Intel Xeon).", "r²SCAN residual resistivity in the DFT code (63 atoms): 385 s on 16 vCPUs (Intel Xeon)."]}